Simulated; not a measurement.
{"formula": "C5H11Cl2O3V", "space_group": "P-1", "property": "orbital make-up of the electronic states", "method": {"name": "r²SCAN+rVV10, with Löwdin's projections of the states", "program": "our DFT code", "known_error": "In our tests on 61 crystals, our DFT code and VASP agreed within 0.05 eV on a centre and 1 point on a share nine times in ten, but another choice of orbitals often changes a share by 10 to 60% of itself, and typically moves a centre by 0.1 eV, or by 0.3 for an early metal's d and 0.7 for a metal's p."}, "notes": ["Our DFT code projects the states on free atoms' orbitals, made orthogonal by Löwdin's method, and our own script averages over energy, so counts and shares are approximate.", "A shell's centre is the mean energy of the middle 80% of its filled states, over all its element's atoms, and its marks are the means around their 10% and 90% points. Its count includes its share of the bonds, so a formally empty shell has one too.", "What a shell has below the lowest energy that is counted, as in the 2s bands of N, O and F, is left out, so its count can be short.", "Energies are from the valence-band top, and states are counted down to −12 eV. A shell may have gaps between its marks, so its centre is a mean and needn't be a level. Weight in a distant band can pull a mark far out, and the centre too.", "The shares of the highest filled and the lowest empty state are means over any states that are degenerate with them. Those within 0.3 eV can differ, since a flatter band nearby can outweigh that state.", "The rest of the states lies in shells that aren't named, such as most elements' outer s, or in no orbital, as between the atoms. Most metals' empty p shells aren't projected on, so their neighbours' counts and shares take in part of that weight.", "The remaining notes are on the crystal's structure and ground state.", "In a crystal of molecules, the gap in r²SCAN+rVV10 was typically 35 to 45% narrower than by G₀W₀ in our tests."], "structure": {"cell": {"a": 7.136, "b": 7.189, "c": 9.265, "alpha": 102.52, "beta": 96.58, "gamma": 109.13}, "sites": [["V", "2i", 0.1065, 0.2598, 0.1441], ["H", "2i", 0.1145, 0.7217, 0.4931], ["H", "2i", 0.1124, 0.0444, 0.6607], ["H", "2i", 0.145, 0.4726, 0.6789], ["H", "2i", 0.2559, 0.9433, 0.444], ["H", "2i", 0.2489, 0.4724, 0.8635], ["H", "2i", 0.3826, 0.8176, 0.539], ["H", "2i", 0.3931, 0.8409, 0.9457], ["H", "2i", 0.437, 0.7852, 0.7591], ["H", "2i", 0.4238, 0.267, 0.8547], ["H", "2i", 0.4562, 0.2828, 0.6706], ["H", "2i", 0.4337, 0.8609, 0.2414], ["C", "2i", 0.1816, 0.5535, 0.7993], ["C", "2i", 0.2493, 0.8606, 0.5303], ["C", "2i", 0.2416, 0.9963, 0.6776], ["C", "2i", 0.3204, 0.7739, 0.8267], ["C", "2i", 0.4333, 0.1818, 0.7449], ["O", "2i", 0.0038, 0.4528, 0.1564], ["O", "2i", 0.1915, 0.8796, 0.7881], ["O", "2i", 0.3019, 0.3528, 0.0808], ["Cl", "2i", 0.1041, 0.9157, 0.1103], ["Cl", "2i", 0.2519, 0.3232, 0.3868]], "relaxed_in": "r²SCAN+rVV10", "starting_structure": "a measured one from the Crystallography Open Database"}, "values": {"filled_shells": {"V 3d": {"electrons_per_atom": 3.1, "centre_eV": -3.09, "lower_mark_eV": -4.9, "upper_mark_eV": -1.5}, "H 1s": {"electrons_per_atom": 0.7, "centre_eV": -4.33, "lower_mark_eV": -9.9, "upper_mark_eV": -1.4}, "C 2p": {"electrons_per_atom": 3.0, "centre_eV": -3.99, "lower_mark_eV": -7.5, "upper_mark_eV": -1.3}, "O 2p": {"electrons_per_atom": 4.5, "centre_eV": -3.09, "lower_mark_eV": -6.8, "upper_mark_eV": -0.5}, "Cl 3p": {"electrons_per_atom": 5.4, "centre_eV": -1.82, "lower_mark_eV": -3.6, "upper_mark_eV": -0.7}}, "shares_within_0.3_eV_of_the_valence_band_top_percent": {"O 2p": 56, "C 2p": 22, "Cl 3p": 10, "H 1s": 8, "V 3d": 1, "the rest": 2}, "shares_within_0.3_eV_of_the_conduction_band_bottom_percent": {"V 3d": 71, "O 2p": 16, "Cl 3p": 9, "H 1s": 2, "C 2p": 1, "the rest": 2}, "shares_of_the_highest_filled_state_percent": {"O 2p": 54, "C 2p": 22, "Cl 3p": 13, "H 1s": 8, "the rest": 2}, "shares_of_the_lowest_empty_state_percent": {"V 3d": 74, "O 2p": 15, "Cl 3p": 7, "H 1s": 2, "the rest": 2}}, "ground_state": {"method": "r²SCAN+rVV10", "program": "our DFT code", "energy_above_hull_meV_per_atom": 148, "magnetic_order": "none"}, "notes_on_the_results": {"notes": ["The remaining notes are on the crystal's structure and ground state.", "Its volume ends 6% smaller than in the measured structure from which it began. The calculation leaves out thermal and zero-point expansion."]}, "run_times": {"this_property": ["Our DFT code, r²SCAN+rVV10 single point with density of states (44 atoms, 48 k-points, 567-point k-mesh for the density of states): 56 s on 16 vCPUs (AMD EPYC)."]}}